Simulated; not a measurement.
{"property": "adsorption energy", "adsorbate": "benzotriazole", "adsorbate_name": "benzotriazole", "adsorbate_formula": "C6H5N3", "surface": "Ir(111), with a quarter layer of O in fcc hollows (2×2)", "series": ["Adsorption of aromatic rings on Ir(111), with a quarter layer of O in fcc hollows (2×2), changing the ring", "Adsorption of benzotriazole on metals with adsorbed O, changing the metal, with its usual cover of O"], "definition": "The energy of the slab with one adsorbate, less those of the relaxed clean slab and the free adsorbate, so that a negative one means binding. It has no zero-point, thermal or spin–orbit term.", "method": "Plane-wave PAW DFT, with a dipole correction and Gaussian smearing of 0.2 eV, extrapolated to none. r²SCAN+rVV10 relaxed the slabs at a cutoff of 570 eV with a shifted 2×2 mesh, and their energies are single points with a shifted 3×3 mesh. rev-vdW-DF2 and vdW-DF2 each relaxed the lowest structure and its references again, with no search of its own (so a looser form may be lower in it) and with the slab scaled to its own lattice, at 510 eV (570 for vdW-DF2). The free adsorbate is in a box, at Γ with 0.01 eV of smearing, relaxed from a conformer that the learned potential OrbMol chose. The DFT code's cutoffs are the middle of a smooth edge, and its single points have its search for lower electronic states. The slab's runs have no spin.", "slab": "The slab was cut from the bulk crystal, with 4 atomic layers. The lowest 2 are held at the bulk's places. Its cell has 64 Ir and 4 O, and one adsorbate on one side, which is 0.98 per nm².", "search": "The learned potential PET-MAD with D3 and another learned potential proposed poses from 240 starts and 64 further moves. DFT took a few steps in 10 trials, and went on to relax 4. The search was for the whole molecule, and didn't look for its reactions, whose products may lie much lower. Starts were put in contact, so a barrier may lie between the gas and a structure here.", "known_errors": "This sort of face wasn't checked against measurements. On others r²SCAN+rVV10 mostly bound small adsorbates too strongly, with mean errors of 23% for atoms, radicals and CO on bare metals, 31% for other molecules there and 41% on bare conducting compounds. Against the RPA on its own structures, on Cu, Ru, Mo and TiN, r²SCAN+rVV10 bound molecules more strongly by 0.42 eV on average (44%, in 38 cases), and atoms and radicals by 0.45 eV (12%, in 17). rev-vdW-DF2 did so by 21% and 13%. In 70 random cases, two searches that were at least as thorough as this one differed by over 0.05 eV in five (by up to 1.2 eV, or about 50%), and in a sixth only one of them found a minimum with the molecule whole. So a lower structure is missed in a few per cent or more. In 25 cases, 1.3 to 2 times the area moved the energy by 0.02 eV on average (1%), and 0.19 at most. On ten metallic faces two more held layers moved CO's and O's energies by 0.06 eV on average (2%), and by 0.13 at most. ", "adsorption_energy_eV": {"r²SCAN+rVV10": -1.89, "rev-vdW-DF2": -1.65, "vdW-DF2": -1.23}, "agreement": "The 3 functionals agree on the sign. They span 0.66 eV, or 35% of r²SCAN+rVV10's value.", "log10_of_the_desorption_rate_per_s": {"about": "Only an estimate, which takes the binding energy for the barrier. Its prefactor of 1e16 per second is assumed, and could be off by two or three powers of ten. Each 0.1 eV of error in the energy is about another, and r²SCAN+rVV10 mostly binds too strongly, so the true rate is probably higher, and may lie outside the range. A reaction may come first.", "150 °C": {"r²SCAN+rVV10": -7, "range_over_the_functionals": [-7, 1]}, "300 °C": {"r²SCAN+rVV10": -1, "range_over_the_functionals": [-1, 5]}}, "in_r²SCAN+rVV10": {"geometry": {"about": "A bond here is a distance within 0.4 Å of the sum of two covalent radii, or 0.3 Å with H.", "binding": "1 of its N is bonded to 1 Ir of the surface. It donates 1 hydrogen bond.", "bonds_to_the_surface": {"adsorbate N (which had bonds to 2 N) to surface Ir": {"ang": [2.04], "bond_index_ICOBI": [0.44]}}, "hydrogen_bonds_ang": [{"adsorbate N–H···O": 1.73}], "height_of_its_lowest_N_over_the_outermost_O_ang": 0.87, "its_most_changed_bonds_free_and_adsorbed_ang": {"N–H": [[1.005, 1.029]], "C–N": [[1.376, 1.363], [1.358, 1.352]]}, "angles_free_and_adsorbed_deg": {"at its bonded N": [[108.7], [111.1]]}, "largest_move_in_the_slab_but_for_H_ang": {"Ir": 0.12}, "shortest_distance_to_its_periodic_images_ang": 6.96}, "parts_of_the_energy_eV": {"straining_the_slab": 0.13, "straining_the_adsorbate": 0.06, "joining_the_two_in_those_shapes": -2.08}, "rVV10's_term_within_the_whole_eV": -0.47, "bader_charges_e": {"net_on_the_adsorbate's_atoms": 0.12, "at_its_closest_bonds_before_and_after": {"adsorbate N (which had bonds to 2 N)": [-0.05, -0.16], "surface Ir": [-0.06, 0.16]}}, "dipole_of_the_free_adsorbate_debye": 4.06, "work_function_clean_and_covered_eV": [5.76, 4.2], "d_band_centre_of_the_clean_site_from_the_fermi_level_eV": {"Ir": -2.27}, "other_relaxed_structures": [{"binding": "2 of its N are each bonded to 1 Ir of the surface. Within the slab 2 Ir–O bonds opened and 2 Ir–O bonds formed.", "closest_bonds": ["adsorbate N (which had bonds to 2 N) to surface Ir (which had 1 O among its neighbours), 2.04 Å", "adsorbate N (which had bonds to 1 C and 1 N) to surface Ir (which had 1 O among its neighbours), 2.08 Å"], "energy_from_the_same_zero_eV": -1.75}, {"binding": "1 of its C is bonded to 1 O of the surface; 5 of its C are each bonded to 1 Ir of the surface. It donates 1 hydrogen bond. Within the slab 2 Ir–O bonds opened.", "closest_bonds": ["adsorbate C (which had bonds to 2 C and 1 H) to surface O (which had bonds to 3 Ir), 1.38 Å", "adsorbate C (which had bonds to 2 C and 1 H) to surface Ir (which had 1 O among its neighbours), 2.15 Å"], "energy_from_the_same_zero_eV": -1.41}], "structure": {"about": "In Å, from the slab's nearest atom, with z along the outward normal.", "cell_ang": [[10.844, 0.0, 0.0], [-5.422, 9.391, 0.0], [0.0, 0.0, 29.0]], "adsorbate": ["C 0.00 4.11 5.21", "C -0.01 2.70 5.29", "C -0.01 1.90 4.16", "C -0.01 2.57 2.94", "N -0.01 2.16 1.65", "N 0.00 3.24 0.85", "N 0.00 4.34 1.54", "C 0.00 3.98 2.85", "C 0.00 4.77 4.00", "H 0.00 4.68 6.13", "H -0.01 2.23 6.27", "H -0.01 0.82 4.23", "H -0.01 1.22 1.23", "H 0.00 5.85 3.93"], "nearest_atoms_of_the_slab": ["O 0.00 0.00 0.00", "Ir 0.00 3.14 -1.19", "Ir -1.42 0.81 -1.26", "Ir 1.42 0.80 -1.26", "O -2.71 4.70 -0.04", "O 2.71 4.70 -0.04", "Ir -1.30 5.53 -1.25", "Ir 1.31 5.53 -1.25", "Ir -2.73 3.06 -1.24", "Ir 2.73 3.07 -1.25", "Ir 0.00 -1.63 -1.25"]}}, "as_the_other_functionals_relaxed_it": {"rev-vdW-DF2": {"lattice_longer_by_percent": 0.6, "bond_from_its_N_to_Ir_ang": 2.06}, "vdW-DF2": {"lattice_longer_by_percent": 4.0, "bond_from_its_N_to_Ir_ang": 2.14}}, "orbital_levels_from_the_vacuum_eV": {"about": "An empty level within 1.2 eV of the vacuum is left out.", "r²SCAN+rVV10": {"free_adsorbate": {"highest_filled": -6.32, "lowest_empty": -2.14}}}, "runs_below": "They are those on the slab with its adsorbate, and any that ran out of memory. The references' had like inputs, and are left out with their warnings. The first steps were stopped after six on purpose, which the DFT code can call a failure.", "run_times": ["relaxations with a learned potential, and not DFT (82 atoms): 34 s on one shared H100.", "search for poses with the learned potential PET-MAD-S 1.6.0 and D3 (82 atoms): 1,018 s on 16 vCPUs (Intel Xeon).", "r²SCAN+rVV10 first steps from several poses in the DFT code, 3 runs (82 atoms): 977 to 1,790 s each on 8 vCPUs (Intel Xeon).", "r²SCAN+rVV10 relaxation, 4 runs (82 atoms): 103 to 1,375 s each on 8 vCPUs (AMD EPYC, Intel Xeon).", "r²SCAN+rVV10 single point, 3 runs (82 atoms): 348 to 954 s each on 8 vCPUs (AMD EPYC).", "rev-vdW-DF2 relaxation (82 atoms): 277 s on 8 vCPUs (Intel Xeon).", "rev-vdW-DF2 single point (82 atoms): 104 s on 8 vCPUs (AMD EPYC).", "vdW-DF2 relaxation (82 atoms): 879 s on 8 vCPUs (AMD EPYC).", "vdW-DF2 single point (82 atoms): 139 s on 16 vCPUs (Intel Xeon)."]}